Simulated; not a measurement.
{"formula": "NiTcO2", "space_group": "C2/m", "property": "magnetic ground state among collinear orders", "method": {"name": "r²SCAN+U (U = 2.4 eV on Ni)", "program": "dft", "known_error": "On oxides and halides with a U in our tests, it told rightly whether a magnet has a net moment or is an antiferromagnet in 158 of 184, missed measured ordered moments by 0.3 μB on average, and gave an order to 10 of 11 that really have none. Its competing phases and elements may have used any of our builds. Put on one zero, their energies agreed within 0.13 meV per atom in nine of ten, but about one magnetic run in fifty ended in another state."}, "notes": ["The moments are spins alone, and a site's is that within a sphere whose radius is about 0.4 of its atom's shortest bond.", "Moments that are too large can reverse the polarisation's sign, as they do in iron."], "caution": "Some of these results are doubtful; see the notes after them.", "values": {"magnetic_order": "ferromagnetic", "kind_of_order_is_decided_in_this_method": true, "net_moment_μB_per_formula_unit": 1.09, "magnetisation_T": 0.29, "site_moments_μB": {"Ni": 1.22, "Tc": -0.07}, "spin_polarisation_at_fermi_level_percent": -35, "list_of_orders": [{"order": "parallel spins", "energy_meV_per_magnetic_atom": 0}, {"order": "spins opposed in none of the Ni–Ni pairs at 2.71 Å, all at 2.88 Å and all at 5.70 Å", "energy_meV_per_magnetic_atom": 10.6}, {"order": "spins opposed in none of the Ni–Ni pairs at 2.71 Å, half at 2.88 Å and all at 5.70 Å", "energy_meV_per_magnetic_atom": 12.3}, {"order": "spins opposed in none of the Ni–Ni pairs at 2.71 Å, all at 2.88 Å and none at 5.70 Å", "energy_meV_per_magnetic_atom": 14.0}, {"order": "spins opposed in all of the Ni–Ni pairs at 2.71 Å, all at 2.88 Å and none at 5.70 Å (0.9 μB on Ni)", "energy_meV_per_magnetic_atom": 176}]}, "structure": {"cell": {"a": 5.429, "b": 11.396, "c": 3.757, "beta": 130.21}, "sites": [["Ni", "4e", 0.25, 0.25, 0], ["Tc", "4i", 0.1742, 0, 0.3893], ["O", "4h", 0, 0.1368, 0.5], ["O", "4h", 0, 0.3833, 0.5]], "relaxed_in": "r²SCAN+U (U = 2.4 eV on Ni)", "starting_structure": "a calculated one from the Alexandria database"}, "ground_state": {"method": "r²SCAN+U", "program": "dft", "energy_above_hull_meV_per_atom": 208}, "notes_on_the_results": {"notes": ["By their coarse meshes of k-points, the list's energies can be several meV off.", "The polarisation is averaged over about 0.1 eV, and is negative since it favours the minority spin.", "The lowest calculated mixture of competing phases rests on the fitted energy of Ni, with which that metal's compounds are usually off by 0.1 eV for each of its atoms, and seldom by over 0.3. Alloys and other metal-rich compounds of Ni are left out in r²SCAN+U, and one of them might lower the mixture.", "This is the lowest state found from 14 collinear starts. The list's distances and energies, per Ni, are from rougher runs with fewer k-points, on the structure relaxed from parallel spins. With the two compared states relaxed and with the full k-points, the best other state lies 12.1 meV per Ni higher. The list leaves out further states, from +16.0 up.", "The electrons with a U may settle in several states, and this is the lowest that a search found in this cell.", "It isn't a half-metal: the majority spin has a gap of 0.68 eV, but the Fermi level lies 0.30 eV above it.", "The crystal comes out as a metal with its U, which suits insulators: a U favours moments, and an order of charges or orbitals that would open a gap can be missed."]}}